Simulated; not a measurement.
{"formula": "Mg5Ir6Sn", "space_group": "Cmmm", "property": "Mössbauer parameters", "of": {"nucleus": "193Ir"}, "method": {"name": "r²SCAN", "program": "dft", "known_error": "These runs use's own PAW data, which differ from the ground state's."}, "notes": ["Spin–orbit coupling is left out, which can move the gradients at and beside Ir and Sn. In our tests it moved some heavy elements' by next to nothing, and Bi's in Bi₂Se₃ by over half."], "caution": "Some of these results are doubtful; see the notes after them.", "structure": {"cell": {"a": 4.404, "b": 13.198, "c": 6.21}, "sites": [["Mg", "2a", 0, 0, 0], ["Mg", "4i", 0, 0.3341, 0], ["Mg", "4j", 0, 0.3303, 0.5], ["Ir", "4l", 0, 0.5, 0.2488], ["Ir", "8n", 0, 0.1668, 0.2478], ["Sn", "2d", 0, 0, 0.5]], "relaxed_in": "r²SCAN", "starting_structure": "a calculated one from the Alexandria database"}, "values": {"sites": {"Ir1": {"isomer_shift_mm_per_s": -0.66, "quadrupole_splitting_mm_per_s": 0.14}, "Ir2": {"isomer_shift_mm_per_s": -0.51, "quadrupole_splitting_mm_per_s": 0.22, "Vzz_1e21_V_per_m2": 1.4, "asymmetry": 0.04, "Vzz_axis": "along its bonds to Mg and Sn"}}, "mean_isomer_shift_mm_per_s": -0.56}, "ground_state": {"method": "r²SCAN", "program": "dft", "energy_above_hull_meV_per_atom": 39, "magnetic_order": "none"}, "notes_on_the_results": {"notes": ["The parameters are for atoms at rest. Velocities are for the γ ray of 73 keV. The splitting has the sign of eQVzz, for the ground level's tabulated quadrupole moment Q of +751 mb (Stone, IAEA, INDC(NDS)-0833, 2021). A site's number counts its element's sites in the structure's order.", "At Ir1, a coarser mesh of k-points changes the quadrupole splitting by 0.07 mm/s.", "So its gradient, in 10²¹ V/m², isn't given as a value: Vzz = +0.80 along a and η = 0.89.", "At Ir2, a coarser mesh of k-points changes the quadrupole splitting by 0.04 mm/s.", "By Löwdin's projections in the DFT code, Ir1's d orbitals hold 8.48 electrons, and dxy + dx²−y² − (dxz + dyz)/2 − dz² is +0.07, with z along the axis of Vzz; Ir2's d orbitals hold 8.52 electrons, and dxy + dx²−y² − (dxz + dyz)/2 − dz² is +0.09, with z along the axis of Vzz. These counts move charge from anions to cations, so they compare only between sites with like neighbours, and to about 0.03 electron. A positive imbalance makes Vzz more positive, but uneven p orbitals, which aren't counted, often outweigh it.", "The isomer shift is against Ir metal, from the density at the nucleus by a straight line that is fitted to the measured shifts of 7 sites. So few sites make the known error itself unsure, and five of them are complex ions, which we calculated in salts of our own choice.", "The remaining notes are on the crystal's structure and ground state.", "Spin–orbit coupling takes the ground state's density of states at the Fermi level from 0.36 to 0.46 per eV per atom."]}, "run_times": {"this_property": ["r²SCAN single point with electric field gradients (12 atoms, 1,050 k-points): 63 s on 4 vCPUs (Intel Xeon).", "r²SCAN single point with electric field gradients on a coarser k-mesh as a check (12 atoms, 480 k-points): 24 s on 4 vCPUs (Intel Xeon).", "r²SCAN single point (12 atoms, 480 k-points): 49 s on 4 vCPUs (AMD EPYC).", "Together these used 9.1 vCPU-minutes."]}}